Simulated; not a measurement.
{"formula": "Zr3Rh2Au", "space_group": "P4/mmm", "property": "plasma frequency and Fermi velocity", "method": {"name": "r²SCAN", "program": "The DFT code and BoltzTraP2 26.3.1", "known_error": "In our tests on 28 metals, its plasma frequencies missed the measured ones by 13% in the median and were mostly too high, most of all in the magnets Fe and FeSn, at 1.7 and 2.6 times the measured."}, "notes": ["BoltzTraP2 interpolated the bands from 7749 irreducible k-points. The sums over the Fermi surface are at 300 K, without spin–orbit coupling. The plasma frequency is Drude's, unscreened. All electrons are taken to have one mean free path λ, which isn't calculated. Correlations that make electrons heavier are left out."], "values": {"plasma_frequency_eV": 5.11, "rms_fermi_velocity_1e5_m_per_s": 4.5, "resistivity_times_mean_free_path_1e-16_ohm_m2": 9.01, "lowest_plasma_frequency_eV": 2.8, "highest_plasma_frequency_eV": 5.94, "resistivity_times_mean_free_path_along_best_axis_1e-16_ohm_m2": 6.8, "resistivity_times_mean_free_path_along_worst_axis_1e-16_ohm_m2": 25.7}, "structure": {"cell": {"a": 3.258, "c": 10.408}, "sites": [["Zr", "1a", 0, 0, 0], ["Zr", "2g", 0, 0, 0.3171], ["Rh", "2h", 0.5, 0.5, 0.1559], ["Au", "1d", 0.5, 0.5, 0.5]], "relaxed_in": "r²SCAN", "starting_structure": "a calculated one from the Alexandria database"}, "ground_state": {"method": "r²SCAN", "program": "dft", "energy_above_hull_meV_per_atom": 88, "magnetic_order": "none"}, "notes_on_the_results": {"notes": ["The plasma frequency is 5.94 eV in the ab plane and 2.80 along c, with a root mean square of 5.11. On their own k-mesh, these sums have 0.91 states per eV and atom at the Fermi level.", "The resistivity times λ is 6.80 × 10⁻¹⁶ Ω m² in the ab plane and 25.7 along c, with a harmonic mean of 9.01."]}, "run_times": {"this_property": ["r²SCAN single point with band energies, 7 runs (6 atoms, 392 k-points): from 9 s (bands at 72 k-points) to 26 s (bands at 320 k-points) on 4 vCPUs (AMD EPYC), summing to 2.1 min.", "r²SCAN single point with band energies, 9 runs (6 atoms, 392 k-points): from 11 s (bands at 429 k-points) to 20 s (bands at 1,549 k-points) on 16 vCPUs, summing to 2.4 min.", "BoltzTraP2, band interpolation and Boltzmann transport, 5 runs (6 atoms, 6 bands): from 6 s (429 irreducible k-points) to 74 s (2,877 irreducible k-points) on 4 vCPUs (AMD EPYC), summing to 1.8 min.", "BoltzTraP2, band interpolation and Boltzmann transport (6 atoms, 6 bands, 7,749 irreducible k-points): 4.9 min on 32 vCPUs (AMD EPYC).", "Together these used 3.5 vCPU-hours."]}}